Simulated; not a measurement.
{"formula": "Cu6AmO8Cl", "space_group": "Fm-3m", "property": "electric field gradients and quadrupole couplings", "method": {"name": "r²SCAN+U (U = 3 eV on Cu)", "program": "dft", "known_error": "In our tests on 74 crystals, none a known magnet or with a U, 83 quadrupole couplings lay typically 10% from the measured ones, but small ones can be far off, and in four salts with nearly degenerate d orbitals Fe's Mössbauer splittings were mostly 1.6 to 3 times too large."}, "notes": ["The gradients are for atoms at rest. Vzz is the tensor's principal value of largest size. A coupling is the size of eQVzz/h, for the isotope's tabulated quadrupole moment Q (Stone, IAEA, INDC(NDS)-0833, 2021).", "Spin–orbit coupling is left out, which can move the gradients at and beside Am. In our tests it moved some heavy elements' by next to nothing, and Bi's in Bi₂Se₃ by over half.", "The remaining notes are on the crystal's structure and ground state.", "Nearly all the compounds of Am from which the hull is built are copies of like elements' compounds, so a missing competing phase is likelier than usual.", "A partly filled 5f shell has several states in r²SCAN, and a calculation can end in one that is up to 0.1 eV per atom above the lowest, with another gap and another ranking of the magnetic orders. In our tests against measurement, r²SCAN bound trivalent americium too weakly, by about 0.8 eV for each Am atom, and tetravalent by 0.4. So it can make americium divalent where it really isn't.", "The ground state's moments on americium are the spins alone, without the orbital moments that spin–orbit coupling brings. In trivalent americium, the usual kind, the orbital moment cancels the spin, so americium may really have no moment.", "r²SCAN puts the filled 5f levels of americium too high and the empty ones too low, which can close a gap, and then makes its magnetic order unreliable.", "r²SCAN+U can choose the wrong magnetic order, or give one to a crystal that really has none."], "caution": "Some of these results are doubtful; see the notes after them.", "structure": {"cell": {"a": 9.268}, "sites": [["Cu", "24d", 0, 0.25, 0.25], ["Am", "4a", 0, 0, 0], ["Cl", "4b", 0.5, 0.5, 0.5], ["O", "32f", 0.1433, 0.1433, 0.1433]], "relaxed_in": "r²SCAN+U (U = 3 eV on Cu)", "starting_structure": "a guess, made by putting other elements into another crystal's structure, with its cell estimated from like compounds, by learned potentials and a fit to DFT's volumes"}, "values": {"sites": {"Cu": {"Vzz_1e21_V_per_m2": -8.08, "asymmetry": 0.04, "isotope": "63Cu", "quadrupole_coupling_size_MHz": 43.0, "highest_NQR_line_MHz": 21.5}, "Am": {"Vzz_1e21_V_per_m2": null}, "Cl": {"Vzz_1e21_V_per_m2": -0.73, "asymmetry": 0.0, "isotope": "35Cl", "quadrupole_coupling_size_MHz": 1.45, "highest_NQR_line_MHz": 0.724}, "O": {"Vzz_1e21_V_per_m2": -8.66, "asymmetry": 0.4, "isotope": "17O", "quadrupole_coupling_size_MHz": 5.36, "highest_NQR_line_MHz": 1.56}}}, "ground_state": {"method": "r²SCAN+U", "program": "dft", "energy_above_hull_meV_per_atom": 0, "magnetic_order": "ferrimagnetic", "kind_of_order_is_decided_in_this_method": false}, "notes_on_the_results": {"notes": ["In 10²¹ V/m², Vzz comes out as +4.56 (asymmetry 0.02) at Am. That isn't given as a value, since the f shell may be partly filled, and this calculation can't be relied on for which of its orbitals are filled.", "Among the atoms of Cu, Vzz lies along 6 different directions.", "By Löwdin's projections, Cu's d orbitals hold 9.27 electrons, and dxy + dx²−y² − (dxz + dyz)/2 − dz² is −0.61, with z along the axis of Vzz. These counts move charge from anions to cations, so they compare only between sites with like neighbours, and to about 0.03 electron. A positive imbalance makes Vzz more positive, but uneven p orbitals, which aren't counted, often outweigh it.", "At Cl and O, a coarser mesh of k-points may change the gradient by up to a quarter, or by 0.04 × 10²¹ V/m² where it is small.", "The gradients are those of the magnetic state, whose order, uneven filling of the orbitals or slight distortion can give a site a gradient or an asymmetry that the structure's symmetry forbids. Where it makes a site's atoms differ, the largest is given. Vzz runs from −8.08 to −7.65 at Cu and from −8.66 to −3.53 at O. An NQR line leaves out the hyperfine field of that order, which would split it.", "The remaining notes are on the crystal's structure and ground state.", "The magnetic order is undecided, since the lowest states are too close to rank with confidence.", "In its magnetic order, a distortion strains the crystal by up to 1.5% and shifts atoms by up to 0.05 Å, which is averaged out in the structure that is given.", "The electrons with a U may settle in several states, and this is the lowest that a search found in this cell.", "The crystal comes out as a metal with its U, which suits insulators: a U favours moments, and an order of charges or orbitals that would open a gap can be missed.", "Spin–orbit coupling takes the ground state's density of states at the Fermi level from 0.15 to 0.10 per eV per atom."]}, "run_times": {"this_property": ["r²SCAN+U single point with electric field gradients, 2 runs (16 atoms, spin-polarised): 2.7 min (8×8×8 k-mesh) and 4.5 min (10×10×10 k-mesh) on 16 vCPUs (Intel Xeon).", "r²SCAN+U single point (16 atoms, 8×8×8 k-mesh, spin-polarised): 2.2 min on 16 vCPUs (Intel Xeon).", "Together these used 2.5 vCPU-hours."]}}